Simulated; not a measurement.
{"formula": "SrCo2(AsO4)2", "space_group": "R-3", "property": "magnetic ordering temperature, exchange couplings and magnons", "method": {"name": "r²SCAN+U (U = 2.3 eV on Co) fit to collinear orders' energies, with a classical Monte Carlo", "program": "The DFT code and UppASD 6.0.2", "known_error": "On oxides and fluorides with a U it was mostly too low, and came within a quarter of the measured ordering temperature for 7 of 9 in our first test but only 1 of 11 in a second, where it gave 0.1 to 2 times the measured one, and it was far too high for a ferromagnetic iodide."}, "notes": ["These values belong to the calculated collinear order, which may well not be the real one, and another order would have others.", "The couplings are from the energies of collinear orders, with the relaxed crystal held. 11 runs were made, in cells of up to 26 atoms. The k-meshes have 36 to 64 points.", "The model leaves out anisotropy, which can hold a collinear order against a small gain.", "The Curie–Weiss temperature is much rougher than an ordering temperature, and can have the wrong sign where couplings compete.", "A coupling's neighbours are the number of such pairs that an atom of its first site has, on average.", "With the same couplings, quantum spins S would have mean-field and Curie–Weiss temperatures (S + 1)/S times as large as these classical ones.", "With a U the couplings and magnons may still be too strong. Classical spins order too low, which can hide that in the temperature.", "The remaining notes are on the crystal's structure and ground state.", "In our tests on oxides, the gap in r²SCAN with a U missed measured ones by 0.5 eV on average, and was about as often too wide as too narrow.", "r²SCAN+U can choose the wrong magnetic order, or give one to a crystal that really has none."], "caution": "Some of these results are doubtful; see the notes after them.", "values": {"curie_temperature_K": null, "mean_field_temperature_K": null, "curie_weiss_temperature_K": 36, "model_keeps_the_order": false, "magnon_bandwidth_meV": null, "mean_spins_with_what_they_induce_μB": {"Co": 3.0}, "chief_couplings": [{"pair": "Co–Co", "distance_Å": 2.89, "neighbours": 3, "J_meV": 4.59}, {"pair": "Co–Co", "distance_Å": 5.0, "neighbours": 6, "J_meV": 0.03}, {"pair": "Co–Co", "distance_Å": 5.77, "neighbours": 3, "J_meV": -1.52}]}, "structure": {"cell": {"a": 4.996, "c": 22.101}, "sites": [["Sr", "3a", 0, 0, 0], ["Co", "6c", 0, 0, 0.1723], ["As", "6c", 0, 0, 0.4201], ["O", "6c", 0, 0, 0.3452], ["O", "18f", 0.0005, 0.3514, 0.778]], "relaxed_in": "r²SCAN+U (U = 2.3 eV on Co)", "starting_structure": "a calculated one from the Open Quantum Materials Database"}, "ground_state": {"method": "r²SCAN+U", "program": "dft", "energy_above_hull_meV_per_atom": 19, "magnetic_order": "ferromagnetic", "kind_of_order_is_decided_in_this_method": false}, "notes_on_the_results": {"notes": ["They are fitted to E = −Σ J e·e over pairs of unit vectors, so a positive J favours parallel spins. There are 4 couplings, out to 7.6 Å, which take in those of longer bonds. Of the couplings, 1 is too small to tell from none, and taken as none. The fit misses the energies by 0.01 meV per spin, where those energies span 9.3 meV per spin.", "All of one atom's couplings add up to: Co +9.39 meV.", "Cooled in UppASD, the model ends in a spiral or canted state, 0.18 meV per spin below this order. That gain is 3.7% of the cooled state's energy. In that state the Co–Co pairs at 2.89 Å that are parallel in this order have a mean cosine of +0.79, and the Co–Co pairs at 5.77 Å that are parallel in this order have a mean cosine of +0.27.", "In a classical Monte Carlo (UppASD) the cooled state orders at 2.7 K, against 38 K in mean field. Since that state isn't the collinear order that was calculated, neither of its temperatures is given as a value. In one direction its order has next to no stiffness, since its layers or chains are hardly coupled or since couplings cancel, and a lone layer or chain of such spins never quite orders. So the Monte Carlo's figure is only an estimate: the temperature at which the order spreads across the finite sample that was simulated, or across one of its layers. Whether and where the real crystal orders would depend on its anisotropy and on quantum fluctuations, which are left out.", "The remaining notes are on the crystal's structure and ground state.", "The crystal lies 19 meV per atom above another structure of this formula, one from the Materials Project in space group P-1.", "The magnetic order is undecided, since the lowest states are too close to rank with confidence.", "The gap depends on the order: in r²SCAN+U and on the same k-points, another state, with opposed spins and no net moment, has a gap that is 0.09 eV wider."]}, "run_times": {"this_property": ["r²SCAN+U single point, 2 runs (13 atoms, 64 k-points, spin-polarised): 9 to 11 s each on 4 vCPUs (AMD EPYC).", "r²SCAN+U single point, 9 runs (26 atoms, spin-polarised): from 8 s (49 k-points) to 19 s (36 k-points) on 16 vCPUs (AMD EPYC), summing to 1.9 min.", "UppASD, classical Heisenberg Monte Carlo temperature scan with the model's ground state (2 spins and 12 couplings per cell, supercells of some thousands of spins): 2.1 min on 16 vCPUs (AMD EPYC).", "Together these used 65 vCPU-minutes."]}}